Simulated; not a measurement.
{"formula": "TiRhSi2", "space_group": "Pnma", "property": "plasma frequency and Fermi velocity", "method": {"name": "r²SCAN", "program": "The DFT code and BoltzTraP2 26.3.1", "known_error": "In our tests on 28 metals, its plasma frequencies missed the measured ones by 13% in the median and were mostly too high, most of all in the magnets Fe and FeSn, at 1.7 and 2.6 times the measured."}, "notes": ["BoltzTraP2 interpolated the bands from 175 irreducible k-points. The sums over the Fermi surface are at 300 K, without spin–orbit coupling. The plasma frequency is Drude's, unscreened. All electrons are taken to have one mean free path λ, which isn't calculated. Correlations that make electrons heavier are left out."], "structure": {"cell": {"a": 6.216, "b": 3.902, "c": 9.253}, "sites": [["Ti", "4c", 0.2498, 0.25, 0.1882], ["Rh", "4c", 0.0833, 0.25, 0.9028], ["Si", "4c", 0.2263, 0.25, 0.4782], ["Si", "4c", 0.4549, 0.25, 0.8372]], "relaxed_in": "r²SCAN", "starting_structure": "a calculated one from the Alexandria database"}, "values": {"plasma_frequency_eV": 2.58, "rms_fermi_velocity_1e5_m_per_s": 2.77, "resistivity_times_mean_free_path_1e-16_ohm_m2": 21.8, "lowest_plasma_frequency_eV": 1.57, "highest_plasma_frequency_eV": 3.68, "resistivity_times_mean_free_path_along_best_axis_1e-16_ohm_m2": 11.2, "resistivity_times_mean_free_path_along_worst_axis_1e-16_ohm_m2": 47.1}, "ground_state": {"method": "r²SCAN", "program": "dft", "energy_above_hull_meV_per_atom": 62, "magnetic_order": "none"}, "notes_on_the_results": {"notes": ["The plasma frequency is 3.68 eV along b, 2.00 along a and 1.57 along c, with a root mean square of 2.58. On their own k-mesh, these sums have 0.46 states per eV and atom at the Fermi level.", "The resistivity times λ is 11.2 × 10⁻¹⁶ Ω m² along b, 37.5 along a and 47.1 along c, with a harmonic mean of 21.8."]}, "run_times": {"this_property": ["r²SCAN single point with band energies, 3 runs (16 atoms, 210 k-points): from 10 s (bands at 175 k-points) to 12 s (bands at 320 k-points) on 16 vCPUs (AMD EPYC), summing to 34 s.", "BoltzTraP2, band interpolation and Boltzmann transport, 2 runs (16 atoms): 3 s (6 bands, 72 irreducible k-points) and 4 s (7 bands, 175 irreducible k-points) on 4 vCPUs (AMD EPYC).", "Together these used 9.5 vCPU-minutes."]}}